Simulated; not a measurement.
{"formula": "Rb2PuAs2O6", "space_group": "P-3m1", "property": "electric field gradients and quadrupole couplings", "method": {"name": "r²SCAN+U (U = 1 eV on Pu)", "program": "dft", "known_error": "In our tests on 74 crystals, none a known magnet or with a U, 83 quadrupole couplings lay typically 10% from the measured ones, but small ones can be far off, and in four salts with nearly degenerate d orbitals Fe's Mössbauer splittings were mostly 1.6 to 3 times too large."}, "notes": ["The gradients are for atoms at rest. Vzz is the tensor's principal value of largest size. A coupling is the size of eQVzz/h, for the isotope's tabulated quadrupole moment Q (Stone, IAEA, INDC(NDS)-0833, 2021).", "Spin–orbit coupling is left out, which can move the gradients at and beside Pu. In our tests it moved some heavy elements' by next to nothing, and Bi's in Bi₂Se₃ by over half.", "The remaining notes are on the crystal's structure and ground state.", "r²SCAN+U can choose the wrong magnetic order, or give one to a crystal that really has none.", "With a U, an order of the f orbitals can distort a crystal far more than it really does."], "caution": "Some of these results are doubtful; see the notes after them.", "structure": {"cell": {"a": 5.985, "c": 7.34}, "sites": [["Rb", "2d", "1/3", "2/3", 0.2063], ["Pu", "1a", 0, 0, 0], ["As", "2d", "1/3", "2/3", 0.7256], ["O", "6i", 0.1817, 0.8183, 0.8353]], "relaxed_in": "r²SCAN+U (U = 1 eV on Pu)", "starting_structure": "a calculated one from the Alexandria database"}, "values": {"sites": {"Rb": {"Vzz_1e21_V_per_m2": 4.05, "asymmetry": 0.09, "isotope": "87Rb", "quadrupole_coupling_size_MHz": 13.1, "highest_NQR_line_MHz": 6.55}, "Pu": {"Vzz_1e21_V_per_m2": null}, "As": {"Vzz_1e21_V_per_m2": -23.9, "asymmetry": 0.01, "Vzz_axis": "along c", "isotope": "75As", "quadrupole_coupling_size_MHz": 180, "highest_NQR_line_MHz": 89.9}, "O": {"Vzz_1e21_V_per_m2": 10.1, "asymmetry": 0.04, "isotope": "17O", "quadrupole_coupling_size_MHz": 6.27, "highest_NQR_line_MHz": 1.88}}}, "ground_state": {"method": "r²SCAN+U", "program": "dft", "energy_above_hull_meV_per_atom": 54, "magnetic_order": "antiferromagnetic"}, "notes_on_the_results": {"notes": ["In 10²¹ V/m², Vzz comes out as +26.0 (asymmetry 0.84) at Pu. That isn't given as a value, since the f shell may be partly filled, and this calculation can't be relied on for which of its orbitals are filled.", "By Löwdin's projections, As's p orbital along the axis of Vzz holds 1.08 electrons, and the two across it 0.61 each on average. These counts move charge from anions to cations, so they compare only between sites with like neighbours, and to about 0.03 electron. In our tests such counts followed large changes of a gradient, but not always those of about 10%.", "The gradients are those of the magnetic state, whose order, uneven filling of the orbitals or slight distortion can give a site a gradient or an asymmetry that the structure's symmetry forbids. Where it makes a site's atoms differ, the largest is given. Vzz runs from +9.8 to +10.1 at O. An NQR line leaves out the hyperfine field of that order, which would split it.", "Where the asymmetry is near 1, Vzz's sign and axis say little.", "The remaining notes are on the crystal's structure and ground state.", "The crystal's relaxation began in space group C2/m with 11 atoms in the primitive cell, and ended within 0.03 Å of the higher symmetry of space group P-3m1.", "The ground state's moments on plutonium are the spins alone, without the orbital moments that spin–orbit coupling brings. The real moments on plutonium, and their order, may be quite different, or they may vanish.", "An order of the f orbitals strains the crystal by up to 0.3% and shifts atoms by up to 0.02 Å, which is averaged out in the structure that is given.", "The electrons with a U may settle in several states, and this is the lowest that a search found in this cell."]}, "run_times": {"this_property": ["r²SCAN+U single point with electric field gradients (22 atoms, 108 k-points, spin-polarised): 3.4 min on 16 vCPUs (Intel Xeon).", "r²SCAN+U single point (22 atoms, 108 k-points, spin-polarised): 2.2 min on 16 vCPUs (Intel Xeon).", "Together these used 89 vCPU-minutes."]}}